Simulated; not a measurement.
{"formula": "Rh3PdPt12", "space_group": "P4/mmm", "property": "electric field gradients and quadrupole couplings", "method": {"name": "r²SCAN", "program": "dft", "known_error": "In our tests on 74 crystals, none a known magnet or with a U, 83 quadrupole couplings lay typically 10% from the measured ones, but small ones can be far off, and in four salts with nearly degenerate d orbitals Fe's Mössbauer splittings were mostly 1.6 to 3 times too large."}, "notes": ["Spin–orbit coupling is left out, which can move the gradients at and beside Pt. In our tests it moved some heavy elements' by next to nothing, and Bi's in Bi₂Se₃ by over half.", "The gradients are those of the magnetic state, whose order, uneven filling of the orbitals or slight distortion can give a site a gradient or an asymmetry that the structure's symmetry forbids.", "The remaining notes are on the crystal's structure and ground state.", "r²SCAN can give a metal moments that are too large, or that the real one lacks, and can choose the wrong order."], "caution": "Some of these results are doubtful; see the notes after them.", "values": {"sites": null}, "structure": {"cell": {"a": 3.915, "c": 15.68}, "sites": [["Rh", "1a", 0, 0, 0], ["Rh", "2g", 0, 0, 0.2488], ["Pd", "1b", 0, 0, 0.5], ["Pt", "1c", 0.5, 0.5, 0], ["Pt", "1d", 0.5, 0.5, 0.5], ["Pt", "2h", 0.5, 0.5, 0.249], ["Pt", "4i", 0, 0.5, 0.1245], ["Pt", "4i", 0, 0.5, 0.3729]], "relaxed_in": "r²SCAN", "starting_structure": "a calculated one from the Alexandria database"}, "ground_state": {"method": "r²SCAN", "program": "dft", "energy_above_hull_meV_per_atom": 6, "magnetic_order": "ferromagnetic"}, "notes_on_the_results": {"notes": ["The gradients are for atoms at rest. Vzz is the tensor's principal value of largest size, in 10²¹ V/m², and η its asymmetry. A site's number counts its element's sites in the structure's order. None is given as a value, since a gradient at Pt didn't settle.", "The gradient at Pt1 didn't settle, since its Vzz of about −0.66 changes by 0.17 on a coarser mesh of k-points.", "The gradient at Pt2 didn't settle, since its Vzz of about +0.51 changes by 0.14 on a coarser mesh of k-points.", "At Pt3, Vzz = −0.73 along c and η = 0. A coarser mesh of k-points changes it by 13%.", "The gradient at Pt4 didn't settle, since its Vzz of about −0.68 changes by 0.31 on a coarser mesh of k-points.", "At Pt5, Vzz = −0.34 at right angles to c and η = 0.24. A coarser mesh of k-points changes it by 12%.", "By Löwdin's projections, Pt3's d orbitals hold 8.90 electrons, and dxy + dx²−y² − (dxz + dyz)/2 − dz² is +0.02, with z along the axis of Vzz; Pt5's d orbitals hold 8.92 electrons, and dxy + dx²−y² − (dxz + dyz)/2 − dz² is +0.04, with z along the axis of Vzz. These counts move charge from anions to cations, so they compare only between sites with like neighbours, and to about 0.03 electron. A positive imbalance makes Vzz more positive, but uneven p orbitals, which aren't counted, often outweigh it.", "Vzz at other sites: Rh1 +0.50, Rh2 −0.29, Pd −0.68. Vzz at Rh1 is unsure, since it changes much with the k-points.", "At another element's site that isn't called unsure, a coarser mesh of k-points may change the gradient by up to a quarter, or by 0.04 × 10²¹ V/m² where it is small.", "The remaining notes are on the crystal's structure and ground state.", "The ground state leaves out spin–orbit coupling, which is strong on Rh, and can change or remove the moments, and with them the order and any gap."]}, "run_times": {"this_property": ["r²SCAN single point with electric field gradients, 2 runs (16 atoms, spin-polarised, 800 eV cutoff): 2.1 min (768 k-points) and 3.5 min (392 k-points) on 16 vCPUs.", "r²SCAN single point (16 atoms, 864 k-points, spin-polarised): 76 s on 16 vCPUs (AMD EPYC).", "Together these used 1.8 vCPU-hours."]}}